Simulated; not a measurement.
{"formula": "LiCuVO4", "space_group": "Imma", "property": "the electronic and static permittivities, Born charges and optical vibrations at Γ", "method": {"name": "the dielectric response, starting from the crystal as relaxed in PBEsol", "program": "our DFT code", "run_in": "PBEsol", "as_run": ["Our DFT code calculated the response to a field and the vibrations at Γ by perturbation theory in PBEsol, for the relaxed crystal, in its magnetic order and averaged over that order's domains."], "by_quantity": ["birefringence: PBEsol, of the electrons alone, at long wavelengths; in size", "refractive index: PBEsol, of the electrons alone, at long wavelengths"], "in_general": "Perturbation theory gives the electronic permittivity and, except in most magnets, the Born charges. Where it can't take the ground state's functional, another stands in. Harmonic vibrations give the ions' part. Against measurements, r²SCAN's electronic permittivity was typically 5% off (HSE06's 2%), at worst 31% high or 66% low, and the top frequency 3%. Across 120 crystals, r²SCAN's static permittivity was typically 4% off below 20, and 21% above. Our DFT code gives the electrons' response and force constants. A repeat uses VASP. Our own scripts take slopes where runs give only forces or Berry phases, impose symmetry and sum rules, find the modes, and apply Gonze and Lee's formulas.", "caveats": ["In our tests r²SCAN's ε∞ was 7% above measurement in GaAs, but 29% in Cu₂O, whose band edge has d states."]}, "notes": ["Our DFT code calculated the response to a field and the vibrations at Γ by perturbation theory in PBEsol, for the relaxed crystal, in its magnetic order and averaged over that order's domains."], "caution": "Some of these results are doubtful; see the notes after them.", "values": {"electronic_permittivity": 7.6, "static_permittivity": 15.2, "refractive_index": 2.757, "birefringence": 0.864, "lowest_optical_vibration_at_Γ_in_cm⁻¹": 100, "highest_vibration_at_Γ_without_the_longitudinal_shift_in_cm⁻¹": 874, "highest_vibration_at_Γ_with_the_longitudinal_shift_in_cm⁻¹": 907}, "structure": {"cell": {"a": 5.624, "b": 5.717, "c": 8.78}, "sites": [["Li", "4c", 0.25, 0.25, 0.25], ["Cu", "4a", 0, 0, 0], ["V", "4e", 0, 0.25, 0.6158], ["O", "8h", 0, 0.0129, 0.7263], ["O", "8i", 0.235, 0.25, -0.0005]], "relaxed_in": "PBEsol", "starting_structure": "a measured one from the Crystallography Open Database"}, "notes_on_the_results": {"notes": ["Electronic permittivity ε∞, with the ions held: 7.73 along a, 9.88 along b and 5.19 along c, with a mean of 7.60. Well below the gap and above the vibrations, the mean gives a refractive index of 2.757, and the birefringence is 0.864. In PBEsol, whose gaps are usually too narrow, the least direct gap is only 0.50 eV, so the index and the figures that follow from it may be too large. In our tests r²SCAN's ε∞ was 7% above measurement in GaAs, but 29% in Cu₂O, whose band edge has d states.", "Born charges in e, as means over directions: Li +1.35 (principal values +0.89, +1.49 and +1.66), Cu +1.97 (principal values +1.23, +2.14 and +2.55), V +3.92 (principal values +3.19, +3.30 and +5.27), O1 −1.61 (principal values −2.99, −0.94 and −0.91), O2 −2.01 (principal values −3.96, −1.29 and −0.78).", "Static permittivity, with the ions free and the cell held: 14.1 along a, 15.4 along b and 16.1 along c, with a mean of 15.2. Of the 7.62 that the ions add to the mean, 1.87 comes from the vibration at 134 cm⁻¹ (kinetic energy 61% Cu, 21% O and 17% V), 1.43 from that at 614 cm⁻¹ (69% O and 30% V) and 1.17 from that at 328 cm⁻¹ (89% Li). The polar vibrations' mean frequency, weighted by what each adds and taken over inverse squares, is 221 cm⁻¹.", "Optical vibrations at Γ, without the longitudinal shift, run from 100 to 874 cm⁻¹, and number 39. The lowest one's kinetic energy is 98% Cu, and the highest one's 85% O and 15% V. With the field that a long polar wave brings, the highest frequency in any direction is 907 cm⁻¹, and that vibration's kinetic energy is 79% O and 20% V."], "on_the_method": {"caveats": ["In PBEsol, whose gaps are usually too narrow, the least direct gap is only 0.50 eV, so the index and the figures that follow from it may be too large."]}}, "run_times": {"this_calculation": ["Our DFT code, PBEsol DFPT Γ-point phonons, permittivity and Born charges with their ground state (28 atoms, 160 k-points, 320-point k-mesh for the field's response in a reduced basis, spin-polarised): 61 min on 32 vCPUs (AMD EPYC)."]}}